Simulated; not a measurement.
{"formula": "CuSc2SbO6", "space_group": "R3", "property": "effective masses", "method": {"name": "r²SCAN without spin–orbit coupling or phonons, as the bare bands' conductivity masses, averaged over each edge's carriers at 300 K", "program": "The DFT code and BoltzTraP2 26.3.1"}, "notes": ["A carrier's mass is the harmonic mean over directions.", "The distance to the next band is the least at one k-point, among the states within 0.1 eV of the edge.", "Spin–orbit coupling on its heavy atoms can change the masses markedly.", "Values are capped at 50 mₑ. A heavier mass is only rough, and the interpolation's noise can make it far too light.", "Coordinates of k are in the reciprocal axes of the conventional cell.", "The remaining notes are on the crystal's structure and ground state.", "r²SCAN binds monovalent Cu in oxides too weakly against divalent Cu and the metal, by about 0.1 eV for each Cu atom in our test against measurement. So it makes Cu₂O unstable against CuO and Cu, though the real one is stable.", "r²SCAN puts Cu's and Ag's filled d levels too high, so such a compound's gap is typically 0.8 to 1.5 eV too narrow, and can close."], "caution": "Some of these results are doubtful; see the notes after them.", "values": {"electron_mass_mₑ": 0.61, "electron_masses_by_direction_mₑ": {"in the ab plane": 0.58, "along c": 0.68}, "electron_density_of_states_mass_mₑ": 0.6, "effective_density_of_conduction_states_at_300_K_per_cm3": 1.2e+19, "conduction_bottom_at": "Γ", "distance_to_the_next_conduction_band_eV": 1.54, "hole_mass_mₑ": 9.2, "hole_masses_by_direction_mₑ": {"in the ab plane": 6.2, "along c": "over 50"}, "hole_density_of_states_mass_mₑ": 20, "effective_density_of_valence_states_at_300_K_per_cm3": 2.3e+21, "valence_top_at": "zone-boundary point k = (0.5, 0, 0.5)", "distance_to_the_next_valence_band_eV": 0.12}, "structure": {"cell": {"a": 5.327, "c": 14.612}, "sites": [["Cu", "3a", 0, 0, 0], ["Sc", "3a", 0, 0, 0.2355], ["Sc", "3a", 0, 0, 0.7454], ["Sb", "3a", 0, 0, 0.4379], ["O", "9b", 0.0045, 0.3464, 0.1673], ["O", "9b", 0.0233, 0.7262, 0.3453]], "relaxed_in": "r²SCAN", "starting_structure": "a calculated one from the Alexandria database"}, "ground_state": {"method": "r²SCAN", "program": "dft", "energy_above_hull_meV_per_atom": 103, "magnetic_order": "none"}, "notes_on_the_results": {"notes": ["Holes, whose edge lies at the zone-boundary point k = (0.5, 0, 0.5): 6.21 mₑ in the ab plane and 200 along c, with a harmonic mean of 9.18. Their density-of-states mass, with all bands and valleys, is 20.0 mₑ. At the edge's own wavevector, the next band lies 0.30 eV lower. Among the states within 0.1 eV of the edge, that vertical distance falls to about 0.12 eV.", "The gap of these bands, 1.15 eV, is well under HSE06's with spin–orbit coupling, 2.53, so their edges may be other states than the real ones, or have other shapes."], "on_the_method": {"known_error": "We have no test on bands as narrow as its holes', whose masses depend strongly on the functional, and whose real carriers often hop as small polarons."}}, "run_times": {"this_property": ["r²SCAN single point with band energies, 2 runs (10 atoms, 98 k-points): 13 s (bands at 87 k-points) and 15 s (bands at 78 k-points) on 4 vCPUs (AMD EPYC).", "r²SCAN single point with band energies, 3 runs (10 atoms, 98 k-points): from 10 s (bands at 301 k-points) to 15 s (bands at 320 k-points) on 16 vCPUs (AMD EPYC), summing to 36 s.", "BoltzTraP2, band interpolation and Boltzmann transport (10 atoms, 3 bands, 426 irreducible k-points): 6 s on 4 vCPUs (AMD EPYC).", "Together these used 12 vCPU-minutes."]}}